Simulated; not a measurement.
{"fragment": "CH2N", "formula": "CH2N", "face": "IrSi(011)", "about": "Part of a network of reactions for the thermal atomic layer deposition of IrSi on itself. The slab was cut from the crystal at rev-vdW-DF2's lattice (a = 5.556, b = 3.295, c = 6.265 Å), and is 7.4 Å thick, with its lowest 50% of atoms held and Si outermost. In rev-vdW-DF2 it had the lowest surface energy, by only 1 to 3%, of 38 endings of 9 low-index faces that aren't polar, each in its smallest cell, at chemical potentials midway between those of the film's equilibria with its two neighbouring solids. In rev-vdW-DF2's tests of this slab with Cl, CO and an adatom, a finer k-mesh than the energies' moved an energy of adsorption by up to 0.03 eV (1.6%), and more held layers by 0.07 eV (4.1%), where the percentages are of those energies' mean size.", "method": "Plane-wave PAW DFT. rev-vdW-DF2 made the structures and vibrations, from starts that learned potentials proposed, and r²SCAN+rVV10, optB88-vdW and RPBE are single points on those structures. optB88-vdW is close kin to rev-vdW-DF2, so their agreement shows little, and RPBE has no dispersion, so it binds large fragments too weakly. A star marks what is adsorbed. Each fragment is alone in its cell on a clean face, where a film that grows is crowded and rough. Energies are electronic, with no zero-point energy unless they say so. The slab is Ir48Si48, with its lowest 48 atoms held, in a cell of 1.57 nm² by 25 Å, with a dipole correction. Its k-mesh is 2×2 shifted for structures and 2×2 shifted for energies, which are extrapolated from a Gaussian smearing of 0.2 eV. Each energy had a search for lower electronic states. rev-vdW-DF2's also tested for a magnet, and the other methods have spin only where it found one. Free molecules and solids were relaxed in rev-vdW-DF2 too, in cells and meshes of their own, and each method has one cutoff for them and the slab. Atoms count as bonded within 1.22 times the sum of their covalent radii plus 0.1 Å, and hollows of different stacking aren't told apart. Wavenumbers are with the slab held still, so by the reduced mass the stretch of a bond to one of its atoms is too low, by up to about half where that atom is much the lighter.", "search": "The learned potential PET-MAD relaxed 40 starts, which were made by docking it at random sites. It then tried 16 changes to the lowest. Another learned potential relaxed 96 more starts. DFT relaxed 5 of the proposed structures.", "known_errors": ["Against 9 binding energies of H, O and small molecules on Ru, Rh and Ir, derived from measurements, the mean absolute error was 0.33 eV (29% of the mean size) in rev-vdW-DF2, 0.49 (43%) in r²SCAN+rVV10, 0.33 (29%) in optB88-vdW and 0.29 (25%) in RPBE. In rev-vdW-DF2, all of them were too strong. RPBE's error is mostly that of NH₃ and two alkanes, which it binds too weakly or not at all. In rev-vdW-DF2, 7 differences between them of over 0.2 eV (0.61 on average) were 25% off, and 100% had the right sign. So rev-vdW-DF2 missed our pass mark (0.2 eV and 25%, with differences under 50% off and 85% right in sign). Trends between faces are barely tested. No measured case had a halogen, a precursor or a large ligand, or was on Mo or a compound.", "A random 75 early fragments were searched again, about three times as hard and from another seed. In rev-vdW-DF2 that found a state over 0.1 eV lower (3% of a mean formation energy) in 6 of them, by at most 0.8 eV. The larger ones among them had had about 50 to 65 starts on PET-MAD, where later ones have 112."], "first_starts_that_became_something_else_on_PET-MAD": {"HCN* + H*": 2}, "formation_energy_eV": {"reaction": "CH4(g) + NH3(g) → CH2N* + 2.5 H2(g)", "rev-vdW-DF2": 1.52, "r²SCAN+rVV10": 1.67, "optB88-vdW": 1.42, "RPBE": 2.0, "range": "0.58 eV, 35% of their mean size (0.25 eV without RPBE)", "signs": "agree"}, "in_rev-vdW-DF2": {"bonded": "N to 1 Si", "bonds_to_the_slab_Å": {"N4–Si(s)": [1.74]}, "own_bonds_Å": {"C1–H2": 1.1, "C1–H3": 1.11, "C1–N4": 1.27}, "bader_charge_e": -0.74, "bader_charges_e": {"C1": 0.74, "H2": 0.04, "H3": 0.03, "N4": -1.54}, "work_function_eV": {"clean": 4.95, "with_it": 4.83}, "largest_move_of_a_slab_atom_Å": 0.2, "poses_and_their_eV_above_it_on_the_structures_mesh": [["N to 1 Si", 0.0], ["N to 1 Ir and 1 Si", 0.02], ["N to 1 Ir and 1 Si", 0.11]], "structure_Å": "C1 0.00 0.00 2.64; H2 -0.08 0.05 3.74; H3 0.96 -0.38 2.24; N4 -0.97 0.37 1.92; Si(s) -1.18 0.43 0.19"}, "run_times": ["a search for a fragment's poses with the learned potential PET-MAD (100 atoms): 205 s on 16 vCPUs (AMD EPYC).", "relaxations with a learned potential, and not DFT (100 atoms): 15 s on one shared H100.", "rev-vdW-DF2 relaxation of a slab, 6 runs (96 to 100 atoms): 55 to 865 s each on 16 vCPUs (AMD EPYC, Intel Xeon).", "rev-vdW-DF2 single point on a slab, with a search for lower electronic states, 4 runs (96 to 100 atoms): 29 to 387 s each on 16 vCPUs (AMD EPYC).", "r²SCAN+rVV10 single point on a slab, with a search for lower electronic states, 2 runs (96 to 100 atoms): 116 to 431 s each on 16 vCPUs (AMD EPYC, Intel Xeon).", "optB88-vdW single point on a slab, with a search for lower electronic states, 2 runs (96 to 100 atoms): 31 to 51 s each on 16 vCPUs (AMD EPYC).", "RPBE single point on a slab, with a search for lower electronic states, 2 runs (96 to 100 atoms): 21 to 36 s each on 16 vCPUs (AMD EPYC).", "rev-vdW-DF2 force constants of an adsorbate by finite differences in the DFT code (100 atoms): 1,676 s on 16 vCPUs (Intel Xeon)."]}